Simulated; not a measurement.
{"formula": "La2SnSb4", "space_group": "P-4m2", "property": "plasma frequency and Fermi velocity", "method": {"name": "r²SCAN+rVV10", "program": "The DFT code and BoltzTraP2 26.3.1", "known_error": "In our tests on 28 metals, its plasma frequencies missed the measured ones by 13% in the median and were mostly too high, most of all in the magnets Fe and FeSn, at 1.7 and 2.6 times the measured."}, "notes": ["BoltzTraP2 interpolated the bands from 243 irreducible k-points. The sums over the Fermi surface are at 300 K, without spin–orbit coupling. The plasma frequency is Drude's, unscreened. All electrons are taken to have one mean free path λ, which isn't calculated. Correlations that make electrons heavier are left out."], "structure": {"cell": {"a": 4.386, "c": 11.517}, "sites": [["La", "2g", 0, 0.5, 0.2805], ["Sn", "1a", 0, 0, 0], ["Sb", "1c", 0.5, 0.5, 0.5], ["Sb", "1d", 0, 0, 0.5], ["Sb", "2g", 0, 0.5, 0.8202]], "relaxed_in": "r²SCAN+rVV10", "starting_structure": "a calculated one from the Alexandria database"}, "values": {"plasma_frequency_eV": 3.43, "rms_fermi_velocity_1e5_m_per_s": 7.15, "resistivity_times_mean_free_path_1e-16_ohm_m2": 33.0, "lowest_plasma_frequency_eV": 1.82, "highest_plasma_frequency_eV": 4.0, "resistivity_times_mean_free_path_along_best_axis_1e-16_ohm_m2": 25.8, "resistivity_times_mean_free_path_along_worst_axis_1e-16_ohm_m2": 74.6}, "ground_state": {"method": "r²SCAN+rVV10", "program": "dft", "energy_above_hull_meV_per_atom": 65, "magnetic_order": "none"}, "notes_on_the_results": {"notes": ["The plasma frequency is 4.00 eV in the ab plane and 1.82 along c, with a root mean square of 3.43. On their own k-mesh, these sums have 0.28 states per eV and atom at the Fermi level.", "The resistivity times λ is 25.8 × 10⁻¹⁶ Ω m² in the ab plane and 74.6 along c, with a harmonic mean of 33.0."]}, "run_times": {"this_property": ["r²SCAN+rVV10 single point with band energies (7 atoms, 196 k-points, bands at 45 k-points): 12 s on 4 vCPUs (AMD EPYC).", "r²SCAN+rVV10 single point with band energies, 4 runs (7 atoms, 196 k-points): from 11 s (bands at 243 k-points) to 15 s (bands at 320 k-points) on 16 vCPUs (AMD EPYC), summing to 50 s.", "BoltzTraP2, band interpolation and Boltzmann transport, 3 runs (7 atoms, 3 bands): from 3 s (45 irreducible k-points) to 4 s (243 irreducible k-points) on 4 vCPUs (Intel Xeon), summing to 11 s.", "Together these used 15 vCPU-minutes."]}}